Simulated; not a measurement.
{"formula": "Na2Ti3O7", "space_group": "P2_1/m", "property": "dielectric response", "method": {"name": "r²SCAN perturbation theory, at 0 K", "program": "dft", "known_error": "In our tests against measurements, in r²SCAN, electronic permittivities under 5, in transition metals' compounds, were typically 10% off (4 crystals), and static ones from 20 to 40 were 16% off (20, mostly measured at room temperature)."}, "notes": ["The indices and the reflectance, at normal incidence, hold well below the gap and above the vibrations, and the polarisability is by Clausius and Mossotti's relation. A single permittivity is a mean over directions, and the single index and the reflectance follow from the mean electronic permittivity. The principal indices are listed lowest first, and the birefringence is their spread.", "Tensors have x along a and y in the plane of a and b, and a Born tensor is that of the atom at its site's listed position, with a row for each direction of the field. An element's sites are numbered in the structure's order.", "The listed frequencies are harmonic, at Γ and transverse, with each degenerate set given once. Stability away from Γ wasn't calculated.", "The remaining notes are on the crystal's structure and ground state.", "In a wide-gap oxide of Ti, V, Nb, Ta, Mo or W, the gap in r²SCAN is typically 0 to 15% below the measured edge of absorption, by our tests."], "values": {"static_permittivity": 25.8, "electronic_permittivity": 4.18, "ionic_permittivity": 21.6, "refractive_index": 2.04, "principal_refractive_indices": [1.878, 2.101, 2.143], "birefringence": 0.265, "reflectance_below_the_gap": 0.118, "electronic_polarisability_Å3_per_formula_unit": 17.8, "static_permittivity_tensor": [[9.6, 0, -4.32], [0, 22.9, 0], [-4.32, 0, 45.0]], "electronic_permittivity_tensor": [[3.6, 0, -0.27], [0, 4.42, 0], [-0.27, 0, 4.52]], "born_charges_e": [{"site": "Na1", "mean": 1.18, "tensor": [[1.54, 0, 0.42], [0, 1.02, 0], [0.18, 0, 1.0]]}, {"site": "Na2", "mean": 1.2, "tensor": [[1.35, 0, -0.24], [0, 1.07, 0], [0.1, 0, 1.18]]}, {"site": "Ti1", "mean": 4.98, "tensor": [[3.61, 0, -0.2], [0, 5.7, 0], [-0.82, 0, 5.64]]}, {"site": "Ti2", "mean": 4.54, "tensor": [[3.28, 0, -1.01], [0, 5.1, 0], [-1.33, 0, 5.23]]}, {"site": "Ti3", "mean": 4.95, "tensor": [[3.77, 0, -0.51], [0, 5.46, 0], [0.33, 0, 5.62]]}, {"site": "O1", "mean": -2.6, "tensor": [[-1.77, 0, 0.28], [0, -4.63, 0], [0.44, 0, -1.4]]}, {"site": "O2", "mean": -2.54, "tensor": [[-1.4, 0, 0.08], [0, -4.32, 0], [0.27, 0, -1.91]]}, {"site": "O3", "mean": -2.69, "tensor": [[-1.37, 0, 0.12], [0, -4.73, 0], [0.12, 0, -1.95]]}, {"site": "O4", "mean": -2.51, "tensor": [[-1.02, 0, -0.56], [0, -1.2, 0], [-1.39, 0, -5.29]]}, {"site": "O5", "mean": -2.33, "tensor": [[-2.06, 0, 0.64], [0, -1.12, 0], [1.06, 0, -3.82]]}, {"site": "O6", "mean": -2.23, "tensor": [[-2.54, 0, 0.62], [0, -1.22, 0], [1.12, 0, -2.93]]}, {"site": "O7", "mean": -1.96, "tensor": [[-3.37, 0, 0.36], [0, -1.13, 0], [-0.08, 0, -1.38]]}], "infrared_active_frequencies_cm-1": [70, 116, 116, 118, 152, 153, 193, 196, 200, 219, 230, 257, 258, 277, 280, 287, 288, 308, 315, 330, 383, 406, 432, 463, 485, 515, 547, 560, 617, 666, 718, 817, 910], "permittivity_that_each_adds": [5.82, 0.8, 0.7, 0.11, 0.16, 0.02, 0.07, 0.02, 2.25, 0.12, 2.48, 0.36, 0.29, 0.48, 1.55, 0.13, 1.62, 0.08, 0.58, 0.03, 0.21, 0.13, 2.19, 0.06, 0.02, 0.28, 0.13, 0.18, 0.0, 0.41, 0.09, 0.18, 0.05], "other_optical_frequencies_cm-1": [69, 101, 112, 119, 139, 154, 155, 170, 173, 196, 217, 223, 230, 232, 254, 256, 282, 284, 294, 299, 315, 342, 350, 383, 396, 445, 470, 481, 497, 574, 575, 642, 685, 743, 842, 887], "highest_polar_longitudinal_frequency_cm-1": 955}, "structure": {"cell": {"a": 8.553, "b": 3.785, "c": 9.135, "beta": 101.77}, "sites": [["Na", "2e", -0.001, 0.25, 0.1583], ["Na", "2e", 0.1818, 0.25, 0.5872], ["Ti", "2e", 0.5309, 0.25, 0.28], ["Ti", "2e", 0.6474, 0.25, 0.9851], ["Ti", "2e", 0.7496, 0.25, 0.676], ["O", "2e", 0.3034, 0.25, 0.3169], ["O", "2e", 0.415, 0.25, 0.0436], ["O", "2e", 0.5152, 0.25, 0.7534], ["O", "2e", 0.6497, 0.25, 0.4625], ["O", "2e", 0.7188, 0.25, 0.1878], ["O", "2e", 0.8255, 0.25, 0.909], ["O", "2e", 0.9446, 0.25, 0.6536]], "relaxed_in": "r²SCAN", "starting_structure": "a measured one from the Crystallography Open Database"}, "ground_state": {"method": "r²SCAN", "program": "dft", "energy_above_hull_meV_per_atom": 8, "magnetic_order": "none"}, "notes_on_the_results": {"notes": ["Of the 21.6 that the ions add to the mean permittivity, 5.82 comes from the vibration at 70 cm⁻¹ (kinetic energy 87% Na), 2.48 from that at 230 cm⁻¹ (34% Na, 34% O and 32% Ti) and 2.25 from that at 200 cm⁻¹ (58% Na, 21% Ti and 21% O). The polar vibrations' mean frequency, weighted by what each adds and taken over inverse squares, is 120 cm⁻¹.", "The lowest optical vibration's kinetic energy is 91% Na, and the highest one's 82% O and 18% Ti.", "The structure's symmetry forbids piezoelectricity."]}, "run_times": {"this_property": ["r²SCAN DFPT Γ-point phonons, permittivity and Born charges with their ground state (24 atoms, 36 k-points, further k-points of its own for the field's response): 43 s on 16 vCPUs (AMD EPYC).", "r²SCAN DFPT Γ-point phonons with their ground state (24 atoms, 120 k-points): 1.7 min on 16 vCPUs (AMD EPYC).", "Together these used 39 vCPU-minutes."]}}